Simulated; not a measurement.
{"series": "Knocking atoms off bare Ru(0001), then modified (added O: 18 in the cell, or 23.8 per nm²), along the normal", "what_changes": "the kicked atoms", "about": "These values are gathered from the members' own records, and the series may have further members that aren't given here. A pair of members is compared in the methods that have both. The methods disagree on it if two put it in opposite orders, each by more than any stated margin, and it's otherwise too close to tell if one is within that margin. Signs are counted likewise. A percentage is null where the mean size is within the margin. Agreement between methods doesn't show that they're right.", "quantities": [{"quantity": "the least kick that takes it off, in eV", "methods_and_checks": ["Molecular dynamics in r²SCAN in VASP, on few k-points, with each threshold found to within 3%. Where surfaces are compared, each has one site, chosen for its few bonds to the host, and beside a foreign atom if any is. It needn't be the easiest site. A group's atoms all get the same velocity, and the threshold for a recoil of just one of them could be quite different. A sample was searched again in other functionals. Three thresholds in r²SCAN were checked against electron-beam damage. A threshold's largest part is the energy to free an atom, which was checked by 24 elements' cohesive energies, without zero-point or spin–orbit terms. In r²SCAN those are a mean of 0.36 eV (6%) off, and the differences between elements 0.51 eV (25%), of which 94% have the right sign. The three thresholds meet the marks that were set beforehand, but those differences miss theirs, of 20%, so a comparison between elemental solids is rough."], "members": [{"member": "O from atom 70, with 1 bond to Ru", "r²SCAN": 6.1}, {"member": "RuO from atom 37, with 9 bonds to O and Ru", "note": "RuO₃ leaves. After a weaker kick it comes back while moving fast sideways, and might then bounce off.", "r²SCAN": 6.7}, {"member": "RuO from atom 38, with 11 bonds to O and Ru", "note": "The search was stopped unfinished, for want of computing time. A kick of 12.6 eV took the Ru off, as RuO₂. One of 11.37 eV didn't. Its own record lists doubts."}]}, {"quantity": "the frozen removal energy, in eV", "methods_and_checks": ["In VASP, on few k-points. The energy to take the kicked atoms far away with every atom frozen, theirs and the slab's, as single points on the r²SCAN structure. The slab and the free atoms are each neutral, and each the lowest that a few starting spins led to. The other methods start from r²SCAN's electronic states, and only rVV10 has long-range dispersion. Nothing relaxes, so it's more than a desorption energy. It can't be measured."], "members": [{"member": "O from atom 70, with 1 bond to Ru", "r²SCAN": 4.87, "r²SCAN+rVV10": 4.95, "PBEsol": 5.94, "RPBE": 5.05}, {"member": "RuO from atom 37, with 9 bonds to O and Ru", "r²SCAN": 8.99, "r²SCAN+rVV10": 9.35, "PBEsol": 9.81, "RPBE": 7.59}, {"member": "RuO from atom 38, with 11 bonds to O and Ru", "note": "Its own record lists doubts.", "r²SCAN": 8.75, "r²SCAN+rVV10": 9.18, "PBEsol": 9.6, "RPBE": 6.88}], "agreement": {"margin": 0.1, "all methods": {"on_each_member's_sign": {"agree": 3, "disagree": 0}, "on_each_pair's_order": {"agree": 3, "disagree": 0}}, "r²SCAN+rVV10 against r²SCAN": {"on_each_member's_sign": {"agree": 3, "disagree": 0}, "on_each_pair's_order": {"agree": 3, "disagree": 0}, "mean_difference": 0.29, "mean_absolute_difference_as_percent_of_the_mean_size": 3.8, "mean_absolute_difference_in_changes_between_members_as_percent_of_their_mean_size": 8.5}, "PBEsol against r²SCAN": {"on_each_member's_sign": {"agree": 3, "disagree": 0}, "on_each_pair's_order": {"agree": 3, "disagree": 0}, "mean_difference": 0.913, "mean_absolute_difference_as_percent_of_the_mean_size": 12.1, "mean_absolute_difference_in_changes_between_members_as_percent_of_their_mean_size": 6.1}, "RPBE against r²SCAN": {"on_each_member's_sign": {"agree": 3, "disagree": 0}, "on_each_pair's_order": {"agree": 3, "disagree": 0}, "mean_difference": -1.03, "mean_absolute_difference_as_percent_of_the_mean_size": 15.3, "mean_absolute_difference_in_changes_between_members_as_percent_of_their_mean_size": 49.8}}}]}